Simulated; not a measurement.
{"formula": "SrSeO3", "space_group": "P2_1/c", "property": "elastic stiffness", "method": {"name": "r²SCAN, from the stresses under strains of about 1% with the atoms relaxed, at 0 K", "program": "dft", "known_error": "In our tests of r²SCAN on semiconductors and insulators without moments, the bulk modulus was typically 6% from the measured one (167 crystals), and the shear modulus 4%, mostly too high (57)."}, "notes": ["The constants are the independent ones, in Voigt's notation, with x along a and y in the plane of a and b.", "The first three moduli are a polycrystal's, as Hill's means of Reuss's and Voigt's bounds, and they give the sound speeds and the Debye temperature. The hydrostatic bulk modulus is a single crystal's, in the limit of zero pressure. The minimum conductivity is Cahill's estimate of what vibrations alone would carry in the same solid fully disordered, at high temperature, and isn't the crystal's.", "An elastically stable crystal can still have unstable vibrations.", "The remaining notes are on the crystal's structure and ground state.", "The gap in r²SCAN is typically 20 to 30% too narrow, by our tests."], "structure": {"cell": {"a": 6.674, "b": 7.106, "c": 8.47, "beta": 127.18}, "sites": [["Sr", "4e", 0.1515, 0.136, 0.3747], ["Se", "4e", 0.3524, 0.665, 0.5994], ["O", "4e", 0.0964, 0.6873, 0.984], ["O", "4e", 0.2206, 0.0195, 0.9421], ["O", "4e", 0.3869, 0.5929, 0.8055]], "relaxed_in": "r²SCAN", "starting_structure": "a calculated one from the Alexandria database"}, "values": {"bulk_modulus_GPa": 52.6, "shear_modulus_GPa": 27.1, "young_modulus_GPa": 69.3, "poisson_ratio": 0.28, "elastically_stable": true, "elastic_constants_GPa": {"C11": 71.7, "C12": 27.2, "C13": 26.5, "C22": 139, "C23": 29.9, "C33": 123, "C44": 29.8, "C55": 14.4, "C66": 23.9, "C15": -7.9, "C25": -5.7, "C35": 2.7, "C46": -5.4}, "density_g_per_cm3": 4.45, "hydrostatic_bulk_modulus_GPa": 49.5, "bulk_modulus_bounds_GPa": [49.5, 55.7], "shear_modulus_bounds_GPa": [23.8, 30.3], "universal_anisotropy_index": 1.5, "bulk_over_shear_modulus": 1.94, "young_moduli_along_x_y_z_GPa": [58.7, 124, 108], "linear_compressibilities_along_x_y_z_per_TPa": [11.5, 4.29, 4.45], "longitudinal_sound_speed_km_per_s": 4.46, "transverse_sound_speed_km_per_s": 2.47, "mean_sound_speed_km_per_s": 2.75, "debye_temperature_K": 325, "minimum_lattice_thermal_conductivity_W_per_m_K": 0.82}, "ground_state": {"method": "r²SCAN", "program": "dft", "energy_above_hull_meV_per_atom": 5, "magnetic_order": "none"}, "notes_on_the_results": {"notes": ["The remaining notes are on the crystal's structure and ground state.", "The crystal lies 5 meV per atom above another structure of this formula, a measured one (COD 2213989) in space group P2_1/m."]}, "run_times": {"this_property": ["r²SCAN relaxation in a fixed cell for the elastic constants, 9 runs (20 atoms, 60 k-points): from 11 s to 35 s (both of those: 5 steps) on 16 vCPUs, summing to 2.9 min."]}}